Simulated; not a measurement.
{"formula": "Ca2Ir2Si", "space_group": "C2/c", "property": "Seebeck coefficient against doping and temperature", "of": {"carriers": "holes"}, "method": {"name": "Boltzmann equation at a constant relaxation time, on r²SCAN's bands with spin–orbit coupling", "program": "The DFT code and BoltzTraP2 26.3.1", "known_error": "In our tests on six undoped semimetals at 300 K, it had the wrong sign in four, and missed the measured coefficients by 9 to 177 μV/K. In later tests with the DFT code on ScAs and WSi₂, whose bands overlap by over 1 eV, it had the right signs, and missed their small coefficients by up to 7 μV/K. Our only test on a doped crystal whose bands overlap by over 0.1 eV in r²SCAN was Cu₃SbSe₄, which is really a semiconductor, and there it missed measured coefficients by up to 340 μV/K."}, "notes": ["Each mass is that of one parabolic band with as many holes and the same conductivity or Seebeck coefficient. Those are of the holes alone, and count the undoped crystal's own among them.", "The values without an axis are for grains of all orientations side by side. In so low a symmetry the axes are the conductivity's principal ones, which are found anew at each doping and temperature.", "While one sign of carrier conducts, the coefficient depends on how the relaxation time changes with energy, and not on its length. The second set of values has scattering in proportion to the density of states, which in doped crystals missed measurements by more, nearly always falling short, and sometimes had the wrong sign. Among undoped semimetals it had the measured sign in CoSi, NbP, NbAs, TaAs and ScAs, but on r²SCAN's bands not in Fe₂VAl.", "Doping only moves the Fermi level in the static crystal's bands, which is crude at 10²¹ per cm³. Phonon drag and polarons are left out, and whether the crystal can be so doped or so heated isn't calculated."], "caution": "Some of these results are doubtful; see the notes after them.", "values": {"net_doping_per_cm3": [1e+18, 1e+19, 1e+20, 1e+21], "seebeck_coefficient_microvolt_per_K": {"300 K": [-9, -9, -10, -13], "600 K": [-16, -16, -17, -16], "900 K": [-20, -20, -20, -18]}, "seebeck_coefficient_with_scattering_by_density_of_states_microvolt_per_K": {"300 K": [-11, -12, -13, -20], "600 K": [-13, -13, -15, -26], "900 K": [-13, -14, -15, -28]}, "seebeck_coefficient_by_axis_microvolt_per_K": {"best conducting": {"300 K": [-13, -13, -13, -19], "600 K": [-23, -23, -24, -28], "900 K": [-30, -30, -31, -35]}, "second": {"300 K": [1, 1, 1, 7], "600 K": [2, 2, 3, 14], "900 K": [6, 6, 6, 14]}, "third": {"300 K": [-6, -6, -7, -19], "600 K": [-8, -8, -9, -6], "900 K": [-4, -4, -3, 9]}}, "conductivity_over_relaxation_time_1e18_per_ohm_m_s": {"300 K": [100, 100, 100, 87], "600 K": [100, 100, 99, 89], "900 K": [100, 100, 99, 92]}, "conductivity_over_relaxation_time_by_axis_1e18_per_ohm_m_s": {"best conducting": {"300 K": [210, 210, 210, 170], "600 K": [210, 210, 200, 170], "900 K": [200, 200, 200, 180]}, "second": {"300 K": [55, 55, 55, 58], "600 K": [57, 57, 57, 60], "900 K": [60, 60, 60, 62]}, "third": {"300 K": [38, 38, 38, 32], "600 K": [37, 37, 37, 34], "900 K": [37, 37, 37, 37]}}, "undoped_seebeck_coefficient_microvolt_per_K": {"300 K": -9, "600 K": -16, "900 K": -20}, "undoped_seebeck_coefficient_with_scattering_by_density_of_states_microvolt_per_K": {"300 K": -11, "600 K": -13, "900 K": -13}, "undoped_seebeck_coefficient_by_axis_microvolt_per_K": {"best conducting": {"300 K": -13, "600 K": -23, "900 K": -30}, "second": {"300 K": 1, "600 K": 2, "900 K": 6}, "third": {"300 K": -6, "600 K": -8, "900 K": -4}}, "undoped_conductivity_over_relaxation_time_1e18_per_ohm_m_s": {"300 K": 100, "600 K": 100, "900 K": 100}, "undoped_conductivity_over_relaxation_time_by_axis_1e18_per_ohm_m_s": {"best conducting": {"300 K": 210, "600 K": 210, "900 K": 200}, "second": {"300 K": 55, "600 K": 57, "900 K": 60}, "third": {"300 K": 38, "600 K": 37, "900 K": 37}}, "undoped_carriers_of_each_sign_per_cm3": {"300 K": 8.1e+20, "600 K": 8.8e+20, "900 K": 1e+21}, "fermi_level_below_the_valence_band_top_eV": {"300 K": [0.36, 0.36, 0.37, 0.45], "600 K": [0.36, 0.36, 0.36, 0.44], "900 K": [0.36, 0.36, 0.36, 0.44]}, "conductivity_mass_in_electron_masses": {"300 K": [0.52, 0.52, 0.53, 0.65], "600 K": [0.56, 0.56, 0.57, 0.69], "900 K": [0.64, 0.65, 0.66, 0.78]}, "seebeck_mass_in_electron_masses": {"300 K": [0.7, 0.7, 0.71, 0.83], "600 K": [0.76, 0.76, 0.77, 0.83], "900 K": [0.8, 0.8, 0.8, 0.8]}, "overlap_of_these_bands_eV": 0.54}, "structure": {"cell": {"a": 9.675, "b": 5.821, "c": 7.288, "beta": 100.45}, "sites": [["Ca", "8f", 0.1459, 0.1313, 0.1388], ["Ir", "8f", 0.1324, 0.3571, 0.51], ["Si", "4e", 0, 0.5647, 0.25]], "relaxed_in": "r²SCAN", "starting_structure": "a measured one from the Crystallography Open Database"}, "ground_state": {"method": "r²SCAN", "program": "dft", "energy_above_hull_meV_per_atom": 0, "magnetic_order": "none"}, "notes_on_the_results": {"notes": ["The undoped crystal's own electrons and holes change the coefficient by 10 μV/K or more up to 10²¹ per cm³ at 300 K, up to 10²¹ at 600 K and up to 10²¹ at 900 K, and the second set's often at heavier doping and lower temperature too. Those values, of which some even have their sign reversed, hang on the overlap, and on giving electrons and holes the same relaxation time. HSE06 gives these bands no gap.", "The bands have an overlap of 0.54 eV, against an overlap of 0.75 eV without spin–orbit coupling. A narrow gap or an overlap can change much with the method, and these results with it.", "Within 0.3 eV of their top, the valence bands have maxima at a point near k = (0.33, 0, 0.18) (2 valleys). Here k is in the reciprocal axes of the conventional cell. Valleys with a barrier of under 15 meV between them count as one.", "BoltzTraP2 interpolated the bands from 752 k-points that symmetry leaves distinct, and misses further points in and around the overlap by about 8 meV.", "If the real crystal has a gap, even HSE06 may leave it too narrow or closed, since the structure was relaxed without one, which can move the bonds that set it.", "The undoped values hang on the overlap, and the coefficient above all on the assumption that electrons and holes have the same relaxation time.", "No doping that was calculated gives the coefficient the carriers' own sign, so they have no power factor."]}, "run_times": {"this_property": ["r²SCAN+SOC single point with band energies, 4 runs (10 atoms, 288 k-points): from 38 s (bands at 57 k-points) to 80 s (bands at 292 k-points) on 16 vCPUs (AMD EPYC), summing to 4.1 min.", "BoltzTraP2, band interpolation and Boltzmann transport (10 atoms, 11 bands, 752 irreducible k-points): 31 s on 4 vCPUs (Intel Xeon).", "BoltzTraP2, band interpolation and search for valleys (10 atoms, 11 bands, 752 irreducible k-points): 24 s on 4 vCPUs (Intel Xeon).", "Together these used 69 vCPU-minutes."]}}